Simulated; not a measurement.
{"material": "Al0.67Sc0.33N with Lu on 4.17% of the cation sites, stress-free", "series": ["Wurtzites with 2 Lu on cation sites, in a cell of 48 formula units, stress-free: the host changes", "Al0.67Sc0.33N with 2 X on cation sites, in a cell of 48 formula units, stress-free: the element X changes", "Al0.67Sc0.33N with n Lu on cation sites, in a cell of 48 formula units, stress-free: the number n changes"], "method": "Plane-wave PAW DFT in our DFT code, with static nuclei, in a neutral periodic cell of 48 formula units, Al30Sc16Lu2N48. Structures were searched with the learned potential PET-MAD, which also proposed the steps, and relaxed on r²SCAN+rVV10's forces at the k-point (¼, ¼, ¼). Values in r²SCAN, PBEsol and LDA are each relaxed again in that functional, on its own lattice, and HSE06's are single points on the r²SCAN+rVV10 structures. Energies, gaps and charges are taken on four k-points that include Γ, after a search for lower electronic states, which also tries spin in the main method, and in the others if the gap is narrow. A gap is between the last filled and the first empty level there, a defect's included. The smooth cutoff is centred at 570 eV, or 510 eV in HSE06. The cell's size and c/a are free, and it keeps its hexagonal shape. The cations are in one fixed quasi-random arrangement. Coordinations are Hoppe's effective ones, with their weighted bond lengths. The dopants' and vacancies' sites aren't searched again in the reversed state, so it can differ in energy. Uniform reversal is a climbing elastic band on which the columns of atoms along c are held in step. The atoms are otherwise free. A barrier is its top over the starting state. That top wasn't tested for a second unstable direction, so a lower way may lie beside it. The polarisation is half the charge that a reversal moves along c, by Berry phases. Those phases, and the images' and the reversed state's energies, are at (¼, ¼, ¼). The steepest slope is the field along c at which the band's own path would run downhill throughout. Nothing is relaxed in a field, so it only estimates the intrinsic coercive field. Real films switch by nuclei and moving walls, at lower fields. The free path holds no atoms, and its barrier depends on the cell's size. It was searched with PET-MAD, on which its way between the saddles rests. The other methods have only the saddle that is highest in the main one.", "known_errors": ["The checks against measurements give mean differences, for r²SCAN+rVV10 unless another method is named. Our marks were set beforehand. A value's is in brackets, and changes between compositions or stresses have to be within 50% of their size, with 80% going the right way.", "The polarisation, against the remanent one of AlScN, AlBN, AlYN, AlGdN, GaScN and ZnMgO films: 7% off on 15 values (mark 10%); the changes are 37% off; 6 of 6 go the right way. This met our marks.", "The steepest slope of a uniform reversal's energy against its polarisation, in stress-free cells, against alloy films' coercive fields: 4.0 times as large on 9 values (mark 50%). This missed our marks. In clamped AlScN it's 6 times. Films switch by nuclei and moving walls.", "That slope's relative changes, against those of coercive fields: the changes are 39% off; 12 of 14 go the right way. This met our marks.", "Barriers have no measured values. Other dopants weren't checked, nor the effects of vacancies.", "VASP's r²SCAN+rVV10 differs by 1% on 6 barriers (of 228 meV per formula unit on average).", "In undoped crystals, on 24 barriers (of 409 meV per formula unit on average), the differences from the RPA are 3% for r²SCAN+rVV10, 4% for r²SCAN, 8% for PBEsol, 4% for LDA and 2% for HSE06.", "The free path is searched twice, the second time harder, and the lower sound one is kept. ", "Our DFT code warns that the Berry phases' mesh is coarse, but 2×2×4 k-points changed 7 polarisations by 0.2% at most.", "Another quasi-random arrangement of the dopants changed 12 uniform barriers by 4% on average, and 19 meV per formula unit at most."], "starting_state": {"r²SCAN+rVV10": {"a_A": 3.291, "c_A": 4.995, "c_over_a": 1.518, "mean_u": 0.3979, "least_and_most_buckling_of_a_column_A": [0.28, 0.62], "volume_per_cation_site_A3": 23.43, "by_element": {"Al": {"coordination": 4.0, "bond_A": 1.91, "bader_charge_e": 2.49}, "Sc": {"coordination": 4.0, "bond_A": 2.079, "bader_charge_e": 1.88}, "Lu": {"coordination": 4.1, "bond_A": 2.163, "bader_charge_e": 1.93}, "N": {"coordination": 3.8, "bond_A": 1.956, "bader_charge_e": -2.26}}}, "gap_eV": {"r²SCAN+rVV10": 3.68, "HSE06": 4.54}}, "uniform_reversal": {"by the layered hexagonal structure": {"motion": "Each buckled layer flattens, and buckles the other way.", "barrier_meV_per_formula_unit": {"r²SCAN+rVV10": 79.8, "r²SCAN": 89.3, "PBEsol": 50.5, "LDA": 43.9, "HSE06": 79.6}, "polarisation_uC_per_cm2": {"r²SCAN+rVV10": 105.9, "r²SCAN": 107.0, "PBEsol": 103.5, "LDA": 103.2}, "steepest_slope_as_a_field_there_and_back_MV_per_cm": {"r²SCAN+rVV10": [11.7, 12.0], "r²SCAN": [12.8, 13.2], "PBEsol": [8.1, 8.5], "LDA": [7.5, 7.8]}, "reversed_state's_energy_meV_per_formula_unit": {"r²SCAN+rVV10": 0.7, "r²SCAN": 0.6, "PBEsol": 1.0, "LDA": 1.3}, "r²SCAN+rVV10": {"anions'_mean_travel_against_the_cations_A": 1.022, "effective_charge_of_an_anion_over_that_travel_e": -3.03, "images": {"charge_switched_uC_per_cm2": [0.0, 7.3, 17.1, 31.2, 51.1, 78.3, 108.8, 136.1, 162.3, 181.5, 195.1, 204.6, 211.8], "energy_meV_per_formula_unit": [0.0, 5.3, 20.4, 44.1, 67.8, 77.6, 75.9, 79.0, 68.7, 44.8, 21.3, 6.1, 0.7], "largest_force_left_eV_per_A": 0.04}}, "top": {"r²SCAN+rVV10": {"a_A": 3.431, "c_A": 4.399, "c_over_a": 1.282, "mean_u": 0.5269, "least_and_most_buckling_of_a_column_A": [-0.15, -0.07], "volume_per_cation_site_A3": 22.42, "by_element": {"Al": {"coordination": 4.2, "bond_A": 1.958, "bader_charge_e": 2.5}, "Sc": {"coordination": 4.7, "bond_A": 2.112, "bader_charge_e": 1.88}, "Lu": {"coordination": 4.9, "bond_A": 2.178, "bader_charge_e": 1.92}, "N": {"coordination": 4.3, "bond_A": 2.008, "bader_charge_e": -2.27}}}, "gap_eV": {"r²SCAN+rVV10": 1.83, "HSE06": 2.66}}}}, "lowest_free_path_found": {"search": "PET-MAD relaxed 10 paths, towards 1 reversed state. The one that was kept, by its r²SCAN+rVV10 top, began as the route by the layered hexagonal structure, taken by single columns. It has 20 high summits in PET-MAD, of which r²SCAN+rVV10 refined 1.", "barrier_meV_per_formula_unit": {"r²SCAN+rVV10": 62.3, "r²SCAN": 60.0, "HSE06": 59.4}, "r²SCAN+rVV10": {"barrier_eV_per_cell": 2.99, "barrier_over_the_lowest_uniform_one": 0.78, "columns_at_the_top": {"under a fifth of the way": 6, "on their way": 1, "over four fifths of the way": 17}}, "top": {"r²SCAN+rVV10": {"a_A": 3.308, "c_A": 4.992, "c_over_a": 1.509, "mean_u": 0.5414, "least_and_most_buckling_of_a_column_A": [-0.63, 0.6], "volume_per_cation_site_A3": 23.65, "by_element": {"Al": {"coordination": 3.9, "bond_A": 1.906, "bader_charge_e": 2.49}, "Sc": {"coordination": 4.0, "bond_A": 2.08, "bader_charge_e": 1.88}, "Lu": {"coordination": 4.1, "bond_A": 2.164, "bader_charge_e": 1.94}, "N": {"coordination": 3.7, "bond_A": 1.953, "bader_charge_e": -2.27}}}, "gap_eV": {"r²SCAN+rVV10": 3.2, "HSE06": 4.03}}}, "changes": {"from": "AlN with Sc on 33.3% of the cation sites, stress-free", "the barrier to uniform reversal by the layered hexagonal structure, in meV per formula unit": {"r²SCAN+rVV10": -2.0, "r²SCAN": -1.9, "PBEsol": -2.2, "LDA": -2.1, "HSE06": -0.7, "methods_agree_on_the_sign": "too close to tell"}, "the barrier on the lowest free path found, in meV per formula unit": {"r²SCAN+rVV10": 2.3, "r²SCAN": 1.9, "PBEsol": -1.3, "HSE06": 2.5, "methods_agree_on_the_sign": "too close to tell among these, but there is no value in LDA"}, "the polarisation that reverses by the layered hexagonal structure, in μC/cm²": {"r²SCAN+rVV10": -4.6, "r²SCAN": -4.3, "PBEsol": -4.9, "LDA": -5.4, "methods_agree_on_the_sign": "yes"}}, "r²SCAN+rVV10_structure_at_the_top_by_the_layered_hexagonal_structure": {"cell_A": [[10.293, 0.0, 0.0], [0.0, 11.885, 0.0], [0.0, 0.0, 8.797]], "fractional_positions": {"Al": "0.9989 0.0095 0.9651; 0.1600 0.2478 0.9623; 0.9991 0.1606 0.2206; 0.9953 0.0056 0.4683; 0.1588 0.2455 0.4714; 0.9952 0.1632 0.7133; 0.1603 0.4138 0.7110; 0.1629 0.9287 0.2193; 0.9947 0.4951 0.4636; 0.9974 0.6691 0.7103; 0.1608 0.9246 0.7141; 0.3301 0.1673 0.2157; 0.5007 0.4136 0.2168; 0.5046 0.2486 0.4619; 0.3346 0.4951 0.9643; 0.5050 0.7465 0.9589; 0.5035 0.9183 0.2205; 0.5072 0.7539 0.4749; 0.5067 0.9162 0.7138; 0.8337 0.2413 0.9668; 0.6693 0.1607 0.2285; 0.6698 0.9974 0.4642; 0.8327 0.2406 0.4665; 0.6694 0.1573 0.7073; 0.6618 0.5037 0.9718; 0.8362 0.9259 0.2228; 0.6664 0.4994 0.4622; 0.8291 0.7570 0.4719; 0.6702 0.6722 0.7096; 0.8364 0.9228 0.7101", "Sc": "0.1689 0.4039 0.2226; 0.0023 0.4962 0.9686; 0.1664 0.7596 0.9656; 0.1660 0.7595 0.4731; 0.3339 0.9981 0.9704; 0.5068 0.2500 0.9797; 0.3380 0.0035 0.4682; 0.3318 0.1718 0.7210; 0.5058 0.4146 0.7217; 0.3411 0.6688 0.2186; 0.3350 0.4931 0.4721; 0.3378 0.6671 0.7208; 0.6703 0.9990 0.9717; 0.8248 0.4035 0.2196; 0.8295 0.7578 0.9614; 0.6632 0.6707 0.2261", "Lu": "0.9970 0.6719 0.2262; 0.8307 0.4114 0.7177", "N": "0.9987 0.0026 0.2353; 0.1628 0.2311 0.2372; 0.9967 0.1654 0.4827; 0.1521 0.4078 0.4828; 0.9991 0.0032 0.7289; 0.1482 0.2530 0.7283; 0.9988 0.1698 0.9820; 0.1767 0.4078 0.9774; 0.9971 0.4919 0.2342; 0.1743 0.7693 0.2309; 0.9879 0.6620 0.4863; 0.1553 0.9318 0.4823; 0.0105 0.5075 0.7247; 0.1567 0.7610 0.7257; 0.9982 0.6684 0.9738; 0.1536 0.9311 0.9830; 0.3374 0.0036 0.2291; 0.5006 0.2470 0.2345; 0.3337 0.1811 0.4788; 0.5142 0.4086 0.4787; 0.3356 0.9912 0.7279; 0.5168 0.2403 0.7308; 0.3223 0.1737 0.9834; 0.5009 0.4251 0.9850; 0.3424 0.4915 0.2314; 0.5013 0.7639 0.2409; 0.3451 0.6713 0.4823; 0.5138 0.9139 0.4827; 0.3227 0.4897 0.7309; 0.5146 0.7571 0.7259; 0.3445 0.6607 0.9745; 0.5021 0.9023 0.9836; 0.6666 0.9992 0.2374; 0.8348 0.2303 0.2386; 0.6655 0.1617 0.4733; 0.8290 0.4107 0.4733; 0.6690 0.9979 0.7242; 0.8301 0.2278 0.7277; 0.6784 0.1676 0.9938; 0.8200 0.4059 0.9806; 0.6549 0.4954 0.2330; 0.8259 0.7703 0.2415; 0.6688 0.6659 0.4832; 0.8351 0.9225 0.4823; 0.6638 0.5172 0.7332; 0.8332 0.7573 0.7179; 0.6596 0.6634 0.9787; 0.8473 0.9278 0.9829"}}, "notes_on_the_results": {"doubts": ["In LDA no saddle was found near the free path's top, so it has no value there."]}, "run_times": ["one route's r²SCAN+rVV10 relaxations and elastic bands in our DFT code, with starts and steps from PET-MAD (96 atoms): 569 s on 8 vCPUs (AMD EPYC).", "a search for paths with PET-MAD, and its r²SCAN+rVV10 saddles in our DFT code, 2 runs (96 atoms): 2,076 to 5,558 s each on 16 vCPUs (AMD EPYC).", "r²SCAN+rVV10 single points in our DFT code, with a search for lower electronic states and Bader charges (96 atoms): 393 s on 16 vCPUs (AMD EPYC).", "the phases, bands and saddle relaxed again in r²SCAN, in our DFT code, with steps from PET-MAD (96 atoms): 413 s on 8 vCPUs (AMD EPYC).", "r²SCAN single points in our DFT code, with a search for lower electronic states (96 atoms): 226 s on 16 vCPUs (AMD EPYC).", "the phases, bands and saddle relaxed again in PBEsol, in our DFT code, with steps from PET-MAD (96 atoms): 369 s on 8 vCPUs (AMD EPYC).", "PBEsol single points in our DFT code, with a search for lower electronic states (96 atoms): 60 s on 16 vCPUs (AMD EPYC).", "the phases, bands and saddle relaxed again in LDA, in our DFT code, with steps from PET-MAD (96 atoms): 456 s on 8 vCPUs (AMD EPYC).", "LDA single points in our DFT code, with a search for lower electronic states (96 atoms): 49 s on 16 vCPUs (AMD EPYC).", "HSE06 single points in our DFT code, with a search for lower electronic states (96 atoms): 52 s on one H200.", "r²SCAN+rVV10 single points in our DFT code, with a search for lower electronic states and Berry phases (96 atoms): 433 s on 16 vCPUs (AMD EPYC).", "r²SCAN single points in our DFT code, with a search for lower electronic states and Berry phases (96 atoms): 182 s on 16 vCPUs (AMD EPYC).", "PBEsol single points in our DFT code, with a search for lower electronic states and Berry phases (96 atoms): 114 s on 16 vCPUs (AMD EPYC).", "LDA single points in our DFT code, with a search for lower electronic states and Berry phases (96 atoms): 89 s on 16 vCPUs (AMD EPYC)."]}